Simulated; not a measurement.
{"formula": "Ba(AsF6)(BF4)", "space_group": "Pnma", "property": "electric field gradients and quadrupole couplings", "method": {"name": "r²SCAN", "program": "dft", "known_error": "In our tests on 74 crystals, 83 quadrupole couplings of various elements lay typically 10% from the measured ones, and within 25% four times in five, though small ones can be far off."}, "notes": ["The gradients are for atoms at rest. Vzz is the tensor's principal value of largest size. A coupling is the size of eQVzz/h, for the isotope's tabulated quadrupole moment Q (Stone, IAEA, INDC(NDS)-0833, 2021). A site's number counts its element's sites in the structure's order.", "The remaining notes are on the crystal's structure and ground state.", "A crystal with this formula and space group has been made, but this one began from another, predicted structure, and needn't have the same arrangement of atoms.", "The gap of a halide in r²SCAN is typically 25 to 35% too narrow, by our tests."], "caution": "Some of these results are doubtful; see the notes after them.", "values": {"sites": {"Ba": {"Vzz_1e21_V_per_m2": 5.86, "asymmetry": 0.81, "isotope": "137Ba", "quadrupole_coupling_size_MHz": 33.5, "highest_NQR_line_MHz": 18.5}, "B": {"Vzz_1e21_V_per_m2": -0.037, "asymmetry": 0.85, "isotope": "11B", "quadrupole_coupling_size_MHz": 0.037, "highest_NQR_line_MHz": 0.02}, "As": {"Vzz_1e21_V_per_m2": -2.97, "asymmetry": 0.03, "Vzz_axis": "towards a neighbouring F", "isotope": "75As", "quadrupole_coupling_size_MHz": 22.4, "highest_NQR_line_MHz": 11.2}, "F1": {"Vzz_1e21_V_per_m2": 21.2, "asymmetry": 0.0}, "F2": {"Vzz_1e21_V_per_m2": 20.6, "asymmetry": 0.01}, "F3": {"Vzz_1e21_V_per_m2": 15.4, "asymmetry": 0.02}, "F4": {"Vzz_1e21_V_per_m2": 15.4, "asymmetry": 0.01}, "F5": {"Vzz_1e21_V_per_m2": 19.9, "asymmetry": 0.02}, "F6": {"Vzz_1e21_V_per_m2": 20.1, "asymmetry": 0.03}, "F7": {"Vzz_1e21_V_per_m2": 15.4, "asymmetry": 0.03}}}, "structure": {"cell": {"a": 10.522, "b": 6.344, "c": 11.95}, "sites": [["Ba", "4c", 0.2372, 0.25, 0.1106], ["B", "4c", 0.3603, 0.25, 0.4281], ["As", "4c", 0.4817, 0.25, 0.801], ["F", "4c", 0.077, 0.25, 0.815], ["F", "4c", 0.3865, 0.25, 0.9203], ["F", "4c", 0.3245, 0.25, 0.3153], ["F", "4c", 0.4927, 0.25, 0.4353], ["F", "8d", 0.0756, 0.0551, 0.6368], ["F", "8d", 0.1151, 0.5554, 0.2428], ["F", "8d", 0.1887, 0.5709, 0.9807]], "relaxed_in": "r²SCAN", "starting_structure": "a calculated one from the Open Quantum Materials Database"}, "ground_state": {"method": "r²SCAN", "program": "dft", "energy_above_hull_meV_per_atom": 0, "magnetic_order": "none"}, "notes_on_the_results": {"notes": ["Among the atoms of As, Vzz lies along 2 different directions.", "By Löwdin's projections, As's p orbital along the axis of Vzz holds 0.56 electrons, and the two across it 0.56 each on average. These counts move charge from anions to cations, so they compare only between sites with like neighbours, and to about 0.03 electron. In our tests an imbalance of under 0.2 electron followed the gradient poorly.", "Where the asymmetry is near 1, Vzz's sign and axis say little.", "The remaining notes are on the crystal's structure and ground state.", "The crystal's relaxation moved far from the starting structure."]}, "run_times": {"this_property": ["r²SCAN single point with electric field gradients (52 atoms, 54 k-points): 41 s on 16 vCPUs (Intel Xeon).", "r²SCAN single point (52 atoms, 54 k-points): 50 s on 16 vCPUs (Intel Xeon).", "Together these used 24 vCPU-minutes."]}}